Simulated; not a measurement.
{"formula": "Pd14GaSn", "space_group": "P4/mmm", "property": "Mössbauer parameters", "of": {"nucleus": "119Sn"}, "method": {"name": "r²SCAN", "program": "dft", "known_error": "In our tests its isomer shifts missed 27 measured ones by 0.12 mm/s on average, and its splittings were typically a quarter off, and too large for tin(II)."}, "notes": ["The parameters are for atoms at rest. Velocities are for the γ ray of 23.87 keV. The splitting has the sign of eQVzz, for the excited level's tabulated quadrupole moment Q of −132 mb (Stone, IAEA, INDC(NDS)-0833, 2021).", "The isomer shift is against CaSnO₃ or SnO₂, from the density at the nucleus by a straight line that is fitted to the measured shifts of 27 sites. How well it ranks similar crystals hasn't been tested.", "Spin–orbit coupling is left out, which can move the gradients at and beside Sn. In our tests it moved some heavy elements' by next to nothing, and Bi's in Bi₂Se₃ by over half."], "values": {"sites": {"Sn": {"isomer_shift_mm_per_s": 1.43, "quadrupole_splitting_mm_per_s": 0.22, "Vzz_1e21_V_per_m2": -2.62, "asymmetry": 0, "Vzz_axis": "along c"}}}, "structure": {"cell": {"a": 5.632, "c": 7.624}, "sites": [["Pd", "1a", 0, 0, 0], ["Pd", "1c", 0.5, 0.5, 0], ["Pd", "2e", 0, 0.5, 0.5], ["Pd", "2f", 0, 0.5, 0], ["Pd", "8r", 0.2471, 0.2471, 0.2538], ["Ga", "1b", 0, 0, 0.5], ["Sn", "1d", 0.5, 0.5, 0.5]], "relaxed_in": "r²SCAN", "starting_structure": "a calculated one from the Alexandria database"}, "ground_state": {"method": "r²SCAN", "program": "dft", "energy_above_hull_meV_per_atom": 19, "magnetic_order": "none"}, "notes_on_the_results": {"notes": ["By Löwdin's projections, Sn's valence shell holds 1.30 s and 2.53 p electrons, of which the p orbital along the axis of Vzz holds 0.87 electrons, and the two across it 0.83 each on average. These counts move charge from anions to cations, so they compare only between sites with like neighbours, and to about 0.03 electron. In our tests an imbalance of under 0.2 electron followed the gradient poorly. In a few test crystals an s electron was worth about +3.6 mm/s of shift, and a p electron −0.4."]}, "run_times": {"this_property": ["r²SCAN single point with electric field gradients (16 atoms, 768 k-points): 22 s on 16 vCPUs (AMD EPYC).", "r²SCAN single point with electric field gradients (16 atoms, 392 k-points): 38 s on 4 vCPUs (AMD EPYC).", "r²SCAN single point (16 atoms, 864 k-points): 33 s on 16 vCPUs (AMD EPYC).", "Together these used 17 vCPU-minutes."]}}